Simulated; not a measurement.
{"material": "amorphous Al₈₀Si₁₂B₈ oxynitride with 27% N", "family": "silicate glasses and oxynitrides", "design": {"base": "Al", "second": "Si", "second_percent": 12, "third": "B", "third_percent": 8, "fourth": null, "fourth_percent": 0, "nitrogen": 27}, "nominal_atomic_percent": {"Al": 33.69, "B": 3.37, "N": 15.63, "O": 42.26, "Si": 5.05}, "method": "One cell of this glass, which learned potentials quenched from the melt and DFT then relaxed. One cell's values scatter about the glass's. Springs kept the hot anions from pairing. So fast a quench leaves more disorder than a real glass has, and the composition may really crystallise or unmix. VASP then calculated the cells in r²SCAN+rVV10 at one k-point, without spin. A cell counts as relaxed if no force is over 0.15 eV/Å. A learned potential proposes how the ions follow a strain or a field, and directions in which it slides are pinned. That can leave one cell's modulus a fifth too high. The moduli are Voigt's averages, an upper bound. Neighbours are counted within 1.32 times the cation's usual distance to its three nearest anions, and their means are over the cations. The mean bond length averages each kind of bond's median. The formation energy is from the elements' crystals and molecules, whose runs had their own cutoff and k-meshes, with no correction. The electrons' responses are plain r²SCAN's. The spectrum is of independent electrons on a finer mesh, with the empty bands raised by HSE06's shift. Tauc's line is fitted where α is 30,000 to 200,000 per cm, and no gap is given where it ends well below the cells' lowest transitions. The index is at 633 nm, from ε∞ in a finite field, with that spectrum's dispersion.", "check_against_measurements": {"summary": "Against measurements on dense films and bulk glasses of oxides and oxynitrides, this method's mean error, and its root-mean-square error in a change, were: density 1% low and 5% (45 cases); Young's modulus 18% low and 21% (29 cases); index 1% high and 3% (34 cases); dielectric constant κ 3% low and 37% (76 cases); Tauc gap 13% low and 23% (31 cases, and 1 with no value). Over amorphous materials of all sorts, they were 1% high and 2% for 50 bond lengths, and 1% high and 13% for 53 coordination numbers. No formation energy or thermal conductivity was compared.", "properties": {"density": {"bar": "met", "least_change_taken_as_resolved": "12%"}, "Young's modulus": {"bar": "missed, with an error in a change of 21% (23% among films), against a bar of 11% and 64% for predicting no change", "least_change_taken_as_resolved": "26%"}, "refractive index": {"bar": "missed, with an error in a change of 4.1% among films, against a bar of 3.5% and 19% for predicting no change", "least_change_taken_as_resolved": "7%"}, "dielectric constant κ": {"bar": "missed, with an error in a change of 37% (45% among films), against a bar of 15% and 90% for predicting no change", "least_change_taken_as_resolved": "45%"}, "Tauc gap": {"bar": "missed, with an error in a change of 23%, against a bar of 9% and 39% for predicting no change", "least_change_taken_as_resolved": "26%"}, "mean bond length": {"bar": "missed, with an error in a change of 2.7% among films, against a bar of 2% and 22% for predicting no change", "least_change_taken_as_resolved": "4%"}, "mean coordination number": {"bar": "missed, with an error in a change of 13% (15% among films), against a bar of 10% and 69% for predicting no change", "least_change_taken_as_resolved": "17%"}}}, "caution": "Some of these results are doubtful; see the notes after them.", "atoms_in_the_cell": {"Al": 34, "B": 4, "N": 16, "O": 43, "Si": 5}, "density_g_per_cm3": 3.005, "youngs_modulus_gpa": 155.75, "mean_coordination": 4.279, "mean_bond_length_angstrom": 1.786, "formation_energy_ev_per_atom": -2.564, "static_dielectric_constant": 8.997, "refractive_index": 1.763, "tauc_gap_ev": 5.204, "bulk_modulus_gpa": 126.17, "shear_modulus_gpa": 60.17, "electronic_dielectric_constant": 3.047, "hse06_gap_between_levels_at_gamma_ev": 4.761, "failures": [], "structure_from_the_learned_potential": {"cubic_cell_side_angstrom": 10.362, "positions_angstrom": {"Al": [[0.988, 7.145, 4.477], [0.617, 1.255, 10.332], [4.915, 10.215, 5.52], [4.367, 4.752, 4.938], [6.62, 3.82, 8.375], [9.166, 9.416, 5.471], [1.277, 3.179, 8.114], [5.021, 4.816, 0.862], [7.36, 0.788, 7.492], [8.126, 5.414, 1.272], [7.95, 1.85, 1.385], [3.981, 2.935, 2.473], [5.546, 7.518, 0.766], [6.898, 3.744, 3.453], [5.771, 1.928, 9.862], [8.714, 6.637, 4.1], [0.328, 1.629, 4.262], [3.493, 7.469, 4.502], [4.131, 4.721, 7.875], [7.481, 0.872, 4.372], [3.27, 10.166, 9.807], [8.899, 8.514, 8.573], [9.472, 5.599, 8.348], [5.808, 2.349, 5.992], [2.655, 7.92, 1.729], [2.285, 4.946, 2.518], [6.94, 5.205, 6.224], [3.34, 7.496, 9.605], [9.064, 3.051, 6.419], [0.034, 7.317, 10.212], [6.087, 7.815, 5.096], [2.219, 9.04, 6.866], [2.036, 5.989, 7.046], [10.221, 4.06, 0.691]], "B": [[3.801, 2.372, 8.234], [2.493, 3.524, 10.241], [2.532, 1.237, 6.136], [9.023, 9.904, 0.788]], "N": [[4.959, 2.976, 7.482], [0.585, 4.313, 2.363], [8.293, 4.936, 3.167], [5.819, 5.51, 7.71], [2.315, 6.748, 3.182], [8.253, 4.441, 7.341], [6.069, 3.979, 5.099], [3.069, 3.548, 8.909], [1.049, 3.038, 10.082], [9.29, 8.801, 10.348], [9.544, 5.658, 10.328], [10.252, 2.138, 7.371], [8.748, 9.945, 7.385], [3.191, 3.957, 1.075], [7.362, 9.254, 4.433], [2.162, 7.472, 5.886]], "O": [[7.689, 2.145, 3.151], [3.322, 4.047, 3.708], [3.794, 8.85, 0.549], [3.212, 0.009, 6.071], [4.889, 6.407, 4.615], [1.711, 7.435, 0.288], [9.856, 8.041, 4.672], [10.276, 5.707, 4.591], [4.631, 8.812, 4.537], [0.715, 4.888, 7.633], [7.65, 1.918, 6.051], [3.116, 6.222, 8.424], [5.73, 3.745, 9.948], [9.314, 0.924, 0.491], [10.23, 7.295, 8.335], [6.421, 1.247, 0.884], [4.203, 1.25, 9.255], [3.223, 4.865, 6.294], [2.885, 8.979, 8.513], [8.374, 7.403, 2.549], [5.682, 8.073, 6.791], [0.721, 0.221, 8.937], [9.336, 0.594, 4.659], [0.85, 1.273, 2.644], [8.39, 9.983, 2.028], [1.813, 1.696, 5.139], [8.506, 3.494, 0.9], [4.081, 6.474, 0.918], [2.089, 0.494, 0.619], [7.166, 2.017, 8.724], [0.684, 9.844, 6.483], [7.694, 7.276, 8.351], [5.609, 1.223, 4.6], [7.461, 6.637, 5.328], [9.846, 3.19, 4.719], [5.79, 0.402, 6.934], [5.551, 3.789, 2.297], [2.208, 9.316, 2.754], [3.564, 1.295, 2.626], [5.287, 7.69, 9.356], [6.132, 8.562, 1.991], [6.507, 5.954, 0.866], [2.635, 1.903, 7.35]], "Si": [[6.103, 7.16, 8.048], [9.874, 4.425, 3.605], [10.292, 0.484, 7.568], [7.524, 8.785, 2.736], [2.228, 0.493, 2.294]]}}, "structure_relaxed_by_dft": {"cubic_cell_side_angstrom": 10.362, "positions_angstrom": {"Al": [[0.993, 7.146, 4.476], [0.618, 1.259, 10.338], [4.912, 10.214, 5.525], [4.379, 4.75, 4.944], [6.621, 3.83, 8.378], [9.186, 9.42, 5.48], [1.287, 3.171, 8.114], [5.018, 4.815, 0.858], [7.369, 0.799, 7.501], [8.124, 5.419, 1.275], [7.95, 1.845, 1.388], [3.991, 2.932, 2.481], [5.535, 7.519, 0.77], [6.9, 3.741, 3.45], [5.765, 1.926, 9.865], [8.722, 6.637, 4.106], [0.322, 1.632, 4.259], [3.5, 7.466, 4.502], [4.13, 4.718, 7.878], [7.479, 0.869, 4.372], [3.255, 10.162, 9.805], [8.897, 8.518, 8.567], [9.488, 5.578, 8.346], [5.815, 2.344, 5.993], [2.646, 7.92, 1.74], [2.293, 4.943, 2.521], [6.945, 5.216, 6.227], [3.329, 7.491, 9.613], [9.066, 3.057, 6.412], [0.019, 7.312, 10.218], [6.088, 7.82, 5.085], [2.223, 9.039, 6.868], [2.042, 5.987, 7.041], [10.213, 4.053, 0.688]], "B": [[3.802, 2.381, 8.229], [2.497, 3.52, 10.247], [2.524, 1.24, 6.133], [9.02, 9.903, 0.782]], "N": [[4.961, 2.979, 7.476], [0.591, 4.314, 2.351], [8.295, 4.941, 3.171], [5.817, 5.517, 7.711], [2.323, 6.744, 3.187], [8.256, 4.449, 7.345], [6.083, 3.981, 5.105], [3.068, 3.554, 8.911], [1.047, 3.036, 10.08], [9.285, 8.8, 10.344], [9.532, 5.648, 10.32], [10.254, 2.141, 7.36], [8.757, 9.954, 7.385], [3.198, 3.943, 1.083], [7.368, 9.253, 4.434], [2.171, 7.471, 5.885]], "O": [[7.69, 2.142, 3.15], [3.335, 4.047, 3.713], [3.783, 8.847, 0.555], [3.216, 0.011, 6.088], [4.899, 6.403, 4.602], [1.699, 7.426, 0.301], [9.857, 8.034, 4.689], [10.286, 5.704, 4.581], [4.627, 8.816, 4.531], [0.721, 4.879, 7.624], [7.654, 1.92, 6.052], [3.114, 6.219, 8.428], [5.719, 3.744, 9.943], [9.309, 0.927, 0.483], [10.221, 7.287, 8.338], [6.424, 1.229, 0.881], [4.195, 1.247, 9.26], [3.233, 4.869, 6.295], [2.879, 8.968, 8.518], [8.397, 7.404, 2.551], [5.645, 8.071, 6.775], [0.75, 0.239, 8.932], [9.334, 0.592, 4.654], [0.836, 1.279, 2.636], [8.387, 9.983, 2.025], [1.82, 1.682, 5.115], [8.502, 3.491, 0.915], [4.075, 6.464, 0.915], [2.093, 0.498, 0.623], [7.164, 2.03, 8.729], [0.685, 9.841, 6.477], [7.673, 7.314, 8.33], [5.609, 1.221, 4.603], [7.46, 6.642, 5.327], [9.838, 3.191, 4.713], [5.806, 0.402, 6.927], [5.557, 3.791, 2.295], [2.188, 9.317, 2.756], [3.563, 1.292, 2.634], [5.277, 7.695, 9.36], [6.134, 8.543, 2.007], [6.504, 5.958, 0.869], [2.621, 1.921, 7.338]], "Si": [[6.084, 7.172, 8.043], [9.877, 4.424, 3.592], [10.299, 0.489, 7.569], [7.533, 8.782, 2.744], [2.22, 0.497, 2.296]]}}, "notes_on_the_results": {"known_limit": "Over the 6 cells of amorphous Al₈₀Si₁₂B₈ oxynitride with 27% N, 2 of the 20 B atoms have only two neighbours. The learned potential's fast quench often leaves such atoms, so boron's coordination here, and the properties that depend on it, needn't be a real glass's."}, "run_times": ["melt and quench on the learned potential PET-MAD-S 1.6 (with VASP's single points, to correct its pressure), 6 runs (100 to 102 atoms): 3,529 to 7,956 s each on 4 vCPUs (AMD EPYC, Intel Xeon).", "r²SCAN+rVV10 relaxation in VASP, 6 runs (100 to 102 atoms): 218 to 386 s each on 16 vCPUs (AMD EPYC).", "r²SCAN response to a field in VASP, 4 runs (100 to 102 atoms): 355 to 821 s each on 16 vCPUs (AMD EPYC, Intel Xeon).", "r²SCAN+rVV10 force constants in VASP, 4 runs (100 to 102 atoms): 462 to 1,115 s each on 16 vCPUs (AMD EPYC).", "r²SCAN+rVV10 elastic constants in VASP, 6 runs (100 to 102 atoms): 503 to 954 s each on 16 vCPUs (AMD EPYC, Intel Xeon).", "HSE06 levels in VASP, 4 runs (100 to 102 atoms): 113 to 123 s each on 16 vCPUs (AMD EPYC).", "r²SCAN optical spectrum in VASP, 4 runs (100 to 102 atoms): 408 to 582 s each on 16 vCPUs (AMD EPYC)."]}